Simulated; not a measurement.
{"formula": "Sb2Te3", "space_group": "P-3m1", "property": "electronic permittivity and Born charges", "method": {"name": "HSE06 perturbation theory, with the ions held, on the structure from r²SCAN+rVV10", "program": "dft", "known_error": "In our tests of HSE06 on 19 crystals without moments, the electronic permittivity was typically 2% from the measured one, and at worst 35% too low."}, "notes": ["The indices and the reflectance, at normal incidence, hold well below the gap and above the vibrations, and the polarisability is by Clausius and Mossotti's relation. A single permittivity is a mean over directions, and the single index and the reflectance follow from the mean electronic permittivity. The principal indices are listed lowest first, and the birefringence is their spread.", "Tensors have x along a and y in the plane of a and b, and a Born tensor is that of the atom at its site's listed position, with a row for each direction of the field. An element's sites are numbered in the structure's order.", "The structure's stability wasn't tested in HSE06.", "The remaining notes are on the crystal's structure and ground state.", "Without spin–orbit coupling, a narrow gap in r²SCAN+rVV10 of a compound of Sb, Te, Hg or Tl can be too wide as well as too narrow.", "With spin–orbit coupling a gap in r²SCAN+rVV10 is usually too narrow, so it needn't be nearer the real one than the gap without."], "caution": "Some of these results are doubtful; see the notes after them.", "values": {"electronic_permittivity": 27.1, "refractive_index": 5.2, "principal_refractive_indices": [4.022, 5.704, 5.704], "birefringence": 1.682, "reflectance_below_the_gap": 0.459, "electronic_polarisability_Å3_per_formula_unit": 35.7, "electronic_permittivity_tensor": [[32.5, 0, 0], [0, 32.5, 0], [0, 0, 16.2]], "born_charges_e": [{"site": "Sb", "mean": 6.45, "tensor": [[8.44, 0, 0], [0, 8.44, 0], [0, 0, 2.47]]}, {"site": "Te1", "mean": -5.18, "tensor": [[-6.11, 0, 0], [0, -6.11, 0], [0, 0, -3.31]]}, {"site": "Te2", "mean": -3.86, "tensor": [[-5.38, 0, 0], [0, -5.38, 0], [0, 0, -0.82]]}]}, "measured": ["Measured on Sb2Te3 (R-3m): electronic permittivity 51 (in the basal plane, 300 K, infrared reflectance).", "Measured on Sb2Te3 (R-3m): electronic permittivity 50 (in the basal plane).", "Measured on Sb2Te3 (trigonal, R-3m): refractive index 9."], "structure": {"cell": {"a": 4.267, "c": 10.584}, "sites": [["Sb", "2d", "1/3", "2/3", 0.1876], ["Te", "1a", 0, 0, 0], ["Te", "2d", "1/3", "2/3", 0.6514]], "relaxed_in": "r²SCAN+rVV10", "starting_structure": "a calculated one from the Open Quantum Materials Database"}, "ground_state": {"method": "r²SCAN+rVV10", "program": "dft", "energy_above_hull_meV_per_atom": 0, "magnetic_order": "none"}, "notes_on_the_results": {"notes": ["Where the gap without exact exchange is narrow or closed, as it is here, HSE06's electronic permittivity can be far off.", "Spin–orbit coupling closes the gap in r²SCAN+rVV10, so these values, which leave it out, may be far off."]}, "run_times": {"this_property": ["HSE06 single point (5 atoms, 50 k-points): 9 s on 16 vCPUs (AMD EPYC).", "HSE06 DFPT permittivity and Born charges with their ground state (5 atoms, 50 k-points, 1,176-point k-mesh for the field's response in a reduced basis, 18-point k-mesh for the exact exchange in that response): 8.7 min on 32 vCPUs (AMD EPYC).", "Together these used 4.7 vCPU-hours."]}}